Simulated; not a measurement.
{"formula": "K8(H6TeO6)(P8O24)·2H2O", "space_group": "P-1", "property": "relaxed structure and formation energy", "method": {"name": "r²SCAN", "program": "dft", "known_error": "On oxides and halides in our tests, it missed measured formation enthalpies by 0.07 eV per atom and volumes by 1% on average. Its competing phases and elements may have used any of our builds. Put on one zero, their energies agreed within 0.13 meV per atom in nine of ten, but about one magnetic run in fifty ended in another state."}, "notes": ["The values with spin–orbit coupling rest on a further run, with no atom moved. All the others leave it out.", "The hull is built from a list of measured and predicted phases of these elements, in the same method. Most of those were relaxed by a learned potential and then loosely by DFT, which in a few left the potential's cell as it was.", "A label such as K1 counts that element's sites, in the structure's order.", "The gap in r²SCAN is typically 20 to 30% too narrow, by our tests."], "caution": "Some of these results are doubtful; see the notes after them.", "structure": {"cell": {"a": 7.539, "b": 10.64, "c": 11.283, "alpha": 66.97, "beta": 79.85, "gamma": 71.48}, "sites": [["K", "2i", 0.0778, 0.6179, 0.0218], ["K", "2i", 0.1594, 0.5871, 0.355], ["K", "2i", 0.2592, 0.1087, 0.5623], ["K", "2i", 0.3668, 0.0843, 0.151], ["H", "2i", 0.0496, 0.6597, 0.7096], ["H", "2i", 0.1501, 0.8903, 0.8366], ["H", "2i", 0.179, 0.1589, 0.84], ["H", "2i", 0.1597, 0.34, 0.2613], ["H", "2i", 0.3004, 0.8253, 0.0646], ["P", "2i", 0.2887, 0.805, 0.4669], ["P", "2i", 0.3721, 0.3202, 0.6713], ["P", "2i", 0.4313, 0.4209, 0.8652], ["P", "2i", 0.4353, 0.7191, 0.7207], ["Te", "1a", 0, 0, 0], ["O", "2i", 0.024, 0.9035, 0.8812], ["O", "2i", 0.0428, 0.1681, 0.8627], ["O", "2i", 0.0422, 0.3662, 0.2207], ["O", "2i", 0.1022, 0.8098, 0.4379], ["O", "2i", 0.2076, 0.3813, 0.5911], ["O", "2i", 0.264, 0.9308, 0.0254], ["O", "2i", 0.2956, 0.3657, 0.9697], ["O", "2i", 0.2944, 0.7315, 0.6222], ["O", "2i", 0.358, 0.9332, 0.4225], ["O", "2i", 0.3664, 0.8457, 0.76], ["O", "2i", 0.3631, 0.6478, 0.1223], ["O", "2i", 0.3666, 0.3195, 0.3299], ["O", "2i", 0.379, 0.4364, 0.7267], ["O", "2i", 0.3878, 0.5876, 0.8419], ["O", "2i", 0.3902, 0.1791, 0.7777], ["O", "2i", 0.4383, 0.6816, 0.4211]], "relaxed_in": "r²SCAN", "before_relaxation": {"source": "a measured one from the Crystallography Open Database", "space_group": "P-1", "cell": {"a": 7.547, "b": 10.67, "c": 11.315, "alpha": 66.8, "beta": 79.7, "gamma": 71.28}, "sites": [["K", "2i", 0.0808, 0.6164, 0.0238], ["K", "2i", 0.1595, 0.5867, 0.3559], ["K", "2i", 0.256, 0.1082, 0.5613], ["K", "2i", 0.3696, 0.0851, 0.1498], ["H", "2i", 0.039, 0.683, 0.728], ["H", "2i", 0.119, 0.887, 0.842], ["H", "2i", 0.155, 0.146, 0.84], ["H", "2i", 0.159, 0.371, 0.242], ["H", "2i", 0.281, 0.857, 0.054], ["P", "2i", 0.2913, 0.8044, 0.4664], ["P", "2i", 0.3726, 0.32, 0.6724], ["P", "2i", 0.4305, 0.4214, 0.8642], ["P", "2i", 0.4355, 0.7181, 0.7197], ["Te", "1a", 0, 0, 0], ["O", "2i", 0.0236, 0.9025, 0.8844], ["O", "2i", 0.0419, 0.1659, 0.8625], ["O", "2i", 0.0425, 0.3629, 0.2224], ["O", "2i", 0.1053, 0.8098, 0.4382], ["O", "2i", 0.2094, 0.3811, 0.5928], ["O", "2i", 0.2625, 0.9313, 0.0249], ["O", "2i", 0.2944, 0.3672, 0.9673], ["O", "2i", 0.2977, 0.7307, 0.6202], ["O", "2i", 0.3586, 0.9328, 0.4219], ["O", "2i", 0.364, 0.8444, 0.7579], ["O", "2i", 0.3654, 0.6474, 0.122], ["O", "2i", 0.3666, 0.3206, 0.3283], ["O", "2i", 0.3806, 0.435, 0.7269], ["O", "2i", 0.3859, 0.5875, 0.8396], ["O", "2i", 0.3887, 0.1803, 0.7783], ["O", "2i", 0.4391, 0.6832, 0.4197]]}}, "values": {"formation_energy_eV_per_atom": -1.991, "energy_above_hull_meV_per_atom": 26, "cohesive_energy_eV_per_atom": 4.54, "band_gap_eV": 4.8, "gap_is_direct": false, "least_direct_gap_eV": 4.83, "density_g_per_cm3": 2.55, "volume_Å3_per_atom": 13.36, "magnetic_order": "none", "formation_energy_with_spin_orbit_eV_per_atom": -1.99, "band_gap_with_spin_orbit_eV": 4.81, "least_direct_gap_with_spin_orbit_eV": 4.83, "dimensions_of_bonding": 3, "is_polar": false, "nearest_neighbours_Å": {"H–O": 0.97, "P–O": 1.48, "Te–O": 1.92, "K–O": 2.58}, "neighbours": {"K1": "8 O at 2.75 to 2.96 Å", "K2": "7 O at 2.67 to 2.99 Å [1 more O at 3.39 Å]", "K3": "7 O at 2.58 to 3.19 Å [3 more O at 3.69 to 3.73 Å]", "K4": "8 O at 2.71 to 3.48 Å [1 more O at 3.78 Å]", "H1": "1 O at 0.97 Å, facing 1 O at 2.15 Å (O–H···O 154°)", "H2, H3 and H5": "1 O at 0.99 to 1.00 Å, facing 1 O at 1.67 to 1.72 Å (O–H···O 167 to 177°)", "H4": "1 O at 0.98 Å, facing 1 O at 1.78 Å (O–H···O 172°)", "P1, P2, P3 and P4": "4 O at 1.48 to 1.63 Å", "Te": "6 O (2 at 1.92, 2 at 1.93 and 2 at 1.94 Å) [TeO₆ octahedron]", "O1, O2 and O6": "1 H at 0.99 to 1.00 Å, 1 Te at 1.92 to 1.94 Å and 2 K at 2.75 to 3.12 Å", "O3": "2 H at 0.97 and 0.98 Å (106° apart) and 3 K (1 at 2.80, 1 at 2.96 and 1 at 3.48 Å, the nearest two 70° apart)", "O4, O10, O11 and O12": "1 P at 1.48 to 1.49 Å and 2 K at 2.58 to 2.89 Å", "O5, O7 and O9": "1 P at 1.48 to 1.49 Å and 3 K at 2.67 to 2.94 Å", "O8 and O13": "2 P at 1.61 to 1.62 Å (132° apart)", "O14 and O16": "2 P at 1.61 to 1.63 Å (132 to 133° apart) and 1 K at 2.84 to 2.91 Å", "O15": "1 P at 1.49 Å and 2 K at 2.71 and 3.19 Å"}, "shortest_distances_of_other_pairs_Å": {"K–K": 3.31, "K–P": 3.32}, "lowest_mixture_of_other_formulas": [{"formula": "KH2PO4", "space_group": "Fdd2", "share_of_atoms": 0.678, "formation_energy_eV_per_atom": -1.964, "structure_is_from": "the Materials Project"}, {"formula": "KPO3", "space_group": "P2_1/c", "share_of_atoms": 0.254, "formation_energy_eV_per_atom": -2.45, "structure_is_from": "the Materials Project"}, {"formula": "TeO3", "space_group": "R-3c", "share_of_atoms": 0.068, "formation_energy_eV_per_atom": -0.932, "structure_is_from": "the Materials Project"}], "energy_above_that_mixture_meV_per_atom": 26}, "measured": ["Measured at an unlisted temperature: a = 7.547 Å, b = 10.670 Å, c = 11.315 Å, α = 66.80°, β = 79.70° and γ = 71.28° (Zeitschrift für Kristallographie 204, 143, 1993; COD 1007216). The relaxed volume is 0.4% smaller. In the measured cell, the relaxed fractional coordinates put every atom but H within 0.05 Å of its measured place, and every H within 0.37 Å. A measured place of H is often rough, above all where it was found with X-rays, which hardly see H and put it too near the atom that it is bonded to.", "Measured: volume 13.42 Å³/atom (diffraction)."], "notes_on_the_results": {"notes": ["DFT reaches this structure both by itself and after a learned potential has taken the relaxation's first steps. No distortion of lower symmetry was looked for, except any that an order of spins or orbitals brings, so the crystal may be unstable against one.", "Through its 4 O, each P shares corners with 2 P (P–O–P 132 to 133°). Through its 6 O, Te shares no corner. That count leaves out K.", "The formation energy is relative to bcc K, H₂ molecules, black P (measured enthalpies usually start from red P or else from white P, which lies higher), trigonal Te and O₂ molecules.", "Learned potentials relaxed some other structures of this formula and put them higher, and DFT didn't calculate them, so one may still be lower.", "The relaxed crystal is itself among the listed phases, one from the Materials Project, and the Materials Project or the COD lists a sample in its space group.", "No moments survive from a start with parallel spins.", "The band gap is indirect, from the zone-boundary point k = (0.5, 0, 0.5) to Γ. The least direct gap lies at Γ. Here k is in the reciprocal axes of the conventional cell."]}, "run_times": {"relaxation_and_ground_state": ["The learned potential PET-MAD, first guess at the structure, which DFT may not use (59 atoms): 21 s on 4 vCPUs (Intel Xeon).", "r²SCAN single point, 4 runs (59 atoms): from 12 s (12 k-points) to 35 s (60 k-points) on 16 vCPUs (AMD EPYC), summing to 1.7 min.", "r²SCAN relaxation, 2 runs (59 atoms): 40 s (12 k-points, 12 steps) and 41 s (18 k-points, 10 steps) on 16 vCPUs (AMD EPYC).", "r²SCAN single point with band energies, 2 runs (59 atoms, 18 k-points): 35 s (bands at 29 k-points) and 65 s (bands at 83 k-points) on 16 vCPUs (AMD EPYC).", "r²SCAN+SOC single point with band energies (59 atoms, 12 k-points, bands at 13 k-points): 48 s on 16 vCPUs (AMD EPYC).", "Together these used 89 vCPU-minutes."]}}